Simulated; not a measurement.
{"formula": "CrN", "space_group": "Fm-3m", "property": "relaxed structure and ground state", "method": {"name": "r²SCAN+D3", "program": "dft", "in_general": "The crystal is relaxed with density functional theory in a plane-wave PAW code, using r²SCAN+D3, with spin. That is r²SCAN, a meta-GGA functional, with the D3(BJ) correction for dispersion forces. DFT starts from a learned potential's guess (PET-MAD or PET-OMat) where that lies near the starting structure, and from the starting structure too where the guess goes far. A few collinear magnetic orders are tried wherever a moment survives, and the relaxation keeps the starting symmetry unless such an order lowers it. All this is at 0 K, for perfectly ordered crystals, without zero-point energy, spin–orbit coupling or a Hubbard U. D3 adds an attraction between pairs of atoms, whose strength goes by their elements and their numbers of neighbours. It is used with Becke–Johnson damping and without its three-body term. D4 has one, but its pair terms differ too, since they depend on charges and have other fitted numbers. In the binding between layers, chains or molecules, that difference outweighed the triples in about half of 38 crystals that we compared. For some elements the pairs' strength can change abruptly with the number of neighbours, which put steps of up to 75 meV per atom in the energies of their measured crystals as we scaled the cells. Such steps turned up with Cr, Mn, Fe, Co, Ni, Ge, Mo, Tc, Ru, Pd, In, Sn, W, Re, Tl and Pb, though seldom with some of them."}, "notes": ["The dispersion term of r²SCAN+D3 can change abruptly with an atom's number of neighbours. As we scaled measured crystals' cells, this put steps of up to 53 meV per atom in the energies of some with Cr. We didn't check this crystal or its elements' references for such a step. One could make its cell and energy wrong."], "structure": {"cell": {"a": 4.127}, "sites": [["Cr", "4a", 0, 0, 0], ["N", "4b", 0.5, 0.5, 0.5]], "relaxed_in": "r²SCAN+D3", "starting_structure": "a measured one from the Crystallography Open Database", "before_relaxation": {"space_group": "Fm-3m", "cell": {"a": 4.148}, "sites": [["Cr", "4a", 0, 0, 0], ["N", "4b", 0.5, 0.5, 0.5]]}}, "values": {"volume_Å3_per_atom": 8.79, "density_g_per_cm3": 6.24, "formation_energy_eV_per_atom": -0.911, "band_gap_eV": 0.27, "least_direct_gap_eV": 0.64, "magnetic_order": "antiferromagnetic", "net_spin_moment_μB_per_formula_unit": 0.0, "largest_atomic_spin_moment_μB": 2.31}, "measured": ["Measured at an unlisted temperature: a = 4.148 Å (Nolze et al., Mineralogical Magazine, 2006; COD 9016422). The relaxed volume is 1.5% smaller."], "notes_on_the_results": {"notes": ["Relaxed CrN: space group Fm-3m, 2 atoms in the primitive cell, 8.79 Å³ per atom, 6.24 g/cm³", "Neighbours: Cr has 6 N at 2.06 Å and 12 Cr at 2.92 Å [CrN₆ octahedron]. N has 6 Cr at 2.06 Å.", "Formation energy: −0.911 eV per atom, from antiferromagnetic bcc Cr (space group Im-3m) and N₂ molecules.", "Magnetism: antiferromagnetic, with no net moment. Spins are opposed in half of the Cr–Cr pairs at 2.92 Å and in 2/3 at 4.13 Å. The spins form (110) layers 1.5 Å apart, two up and two down. The pairs that N bridges at over 140° are Cr–N–Cr at 4.13 Å (180°), 2/3 opposed. The moments within atomic spheres, whose radii are about 0.4 of each atom's shortest bond and so grow with it, are Cr ±2.31 μB.", "This is the lowest state found from nine collinear starts. On the structure relaxed from parallel spins, rougher runs with fewer k-points give the states these energies in meV per Cr, by the share of Cr–Cr pairs that are opposed: 2/3 at 2.95 Å and 1/3 at 4.17 Å, −217; half at 2.95 Å and all at 4.17 Å, −208; 7/12 at 2.95 Å and half at 4.17 Å, −205; this order (half at 2.95 Å and 2/3 at 4.17 Å), −197; parallel, 0. With each relaxed and with the full k-points, this state lies 259 meV per Cr below parallel spins. The order that is lowest in the list ends 31 meV per Cr above this one. The list leaves out further states, from −183 up.", "This order strains the crystal by up to 1.7% and shifts atoms by up to 0.08 Å, which is averaged out in the structure above.", "Band gap (r²SCAN+D3): 0.27 eV, indirect. The least direct gap is 0.64 eV. That is in the zone of the magnetic cell, which is 4 times as large as the crystal's primitive cell and folds its bands."]}, "run_times": {"this_calculation": ["r²SCAN+D3 single point, 15 runs: from 2 s (2 atoms, 8×8×8 k-mesh, spin-polarised) to 2.2 min (8 atoms, 864 k-points, spin-polarised) on 4 vCPUs (Intel Xeon), summing to 5.9 min.", "r²SCAN+D3 single point (8 atoms, 1,024 k-points, spin-polarised, light settings): 7 s on 16 vCPUs (Intel Xeon).", "r²SCAN+D3 relaxation, 5 runs (spin-polarised): from 27 s (8 atoms, 245 k-points, 5 steps) to 91 s (8 atoms, 256 k-points, 8 steps) on 4 vCPUs (Intel Xeon), summing to 4.5 min.", "r²SCAN+D3 relaxation, 3 runs (8 atoms, spin-polarised): from 13 s (486 k-points, 7 steps) to 93 s (240 k-points, 10 steps) on 16 vCPUs (Intel Xeon), summing to 2.1 min.", "r²SCAN+D3 single point with band energies (8 atoms, 864 k-points, bands at 301 k-points, spin-polarised): 17 s on 16 vCPUs (Intel Xeon).", "r²SCAN+D3 single point with band energies, 2 runs (8 atoms, 864 k-points, spin-polarised): 51 s (bands at 24 k-points) and 1.8 min (bands at 10 k-points) on 4 vCPUs (Intel Xeon).", "s-dftd3, D3 dispersion energies at several volumes (2 atoms): 1 s on 4 vCPUs (AMD EPYC).", "Together these used 92 vCPU-minutes."]}}